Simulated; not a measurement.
{"formula": "ZnSeO3", "space_group": "C2/m", "property": "refractive index and optical absorption", "method": {"name": "r²SCAN+rVV10 by independent particles, moved to HSE06's gap, without excitons, local fields, phonons or spin–orbit coupling", "program": "dft", "known_error": "In our tests on 54 crystals with direct gaps over 1.2 eV, it missed the refractive index measured below the gap by 3% on average, while Abbe numbers were about a quarter too high, and absorption near the edge was often only half the measured."}, "notes": ["Local fields would lower the index and the absorption most for light polarised perpendicular to its layers. In our tests on four layered semiconductors, that index less the one within the layers was 0.2 to 0.6 too high, so a large birefringence may be half the real one, and a small one many times too small or of the wrong sign.", "Coordinates of k are in the reciprocal axes of the conventional cell.", "The remaining notes are on the crystal's structure and ground state.", "The gap in r²SCAN+rVV10 is typically 20 to 30% too narrow, by our tests."], "caution": "The crystal's structure or ground state is in some doubt; see the notes after the results.", "values": {"refractive_index_at_long_wavelengths": 1.89, "electronic_permittivity": 3.58, "refractive_index_at_589_nm": 1.93, "refractive_index_at_589_nm_by_polarisation": {"nearly perpendicular to the ab plane": 1.79, "along b": 1.98, "at 6° from a": 2.01}, "birefringence_at_long_wavelengths": 0.211, "birefringence_at_589_nm": 0.228, "abbe_number": 33, "onset_of_direct_absorption_at_1_per_μm_eV": 4.82, "onset_above_band_gap_eV": 0.34, "onset_of_direct_absorption_at_10_per_μm_eV": 5.3, "direct_absorption_at_589_nm_per_μm": 0, "efficiency_of_an_ideal_solar_cell_0.5_μm_thick_by_direct_absorption_percent": 0.0}, "structure": {"cell": {"a": 4.991, "b": 8.565, "c": 6.724, "beta": 109.39}, "sites": [["Zn", "4g", 0, 0.1675, 0], ["Se", "4i", 0.3646, 0, 0.7006], ["O", "4i", 0.1041, 0, 0.8149], ["O", "8j", 0.0725, 0.3422, 0.8106]], "relaxed_in": "r²SCAN+rVV10", "starting_structure": "a calculated one from the Alexandria database"}, "ground_state": {"method": "r²SCAN+rVV10", "program": "dft", "energy_above_hull_meV_per_atom": 52, "magnetic_order": "none"}, "notes_on_the_results": {"notes": ["Every transition is moved up by 1.08 eV, which makes the least direct gap 4.82 eV, as in HSE06. The band gap in HSE06 is 4.48 eV, and without phonons nothing is absorbed between the two.", "The transition across r²SCAN+rVV10's least direct gap, at a point near k = (0.13, 0.99, 0.11), is allowed: its Kane energy 2|p|²/m is 1.23 eV, as a mean over polarisations.", "Some polarisation reaches 1 per μm at 4.82 eV, and at 5.33 eV all of them do, a spread of 0.50 eV. The first polarisation lies at 24° from a and the last at 37° from c, 84° apart.", "Up to 12 eV, the mean ε₂, smoothed by 0.1 eV, has peaks of 5.0 at 7.3 eV and 4.2 at 8.8 eV.", "The onsets share the error of HSE06's gap. In our tests on crystals other than halides to which it gave 4 to 6 eV, HSE06 missed 14 measured band gaps by 0.4 eV on average, nearly always too narrow, and 28 edges of absorption by as much, either way.", "The remaining notes are on the crystal's structure and ground state.", "The crystal lies 52 meV per atom above another structure of this formula, a measured one (COD 9017370) in space group Pbca."]}, "run_times": {"this_property": ["HSE06 single point with band energies (10 atoms, 45 k-points, bands at 6 k-points): 14 s on 16 vCPUs (Intel Xeon).", "r²SCAN+rVV10 single point with independent-particle optics (10 atoms, 135 k-points, 76 bands, k·p interpolation between the k-points): 63 s on 4 vCPUs (AMD EPYC).", "r²SCAN+rVV10 single point with independent-particle optics (10 atoms, 135 k-points, 1 k-point for the optics, 18 empty bands): 22 s on 4 vCPUs (AMD EPYC).", "Together these used 9.4 vCPU-minutes."]}}